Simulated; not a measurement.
{"formula": "Ra2MnCl6", "space_group": "P2_1/c", "property": "Bader charges", "method": {"name": "r²SCAN+U+rVV10 (U = 1.7 eV on Mn), with Bader's analysis of the density", "program": "our DFT code", "known_error": "In our tests on over 100 crystals, our DFT code's and VASP's mean charges of an element differed by 0.01 e in the median, and by about 0.3 e at most, in perchlorates, where our DFT code's match a calculation with all the electrons."}, "notes": ["A Bader charge is not an oxidation state: in a salt it's usually smaller, and in an alloy it also counts how the atoms share the space.", "Our own script averages the atoms' charges, and gives any maximum of the density on a bond between two like atoms of a non-metal or metalloid to those atoms.", "The values leave out spin–orbit coupling.", "The remaining notes are on the crystal's structure and ground state.", "Nearly all the compounds of Ra from which the hull is built are copies of like elements' compounds, so a missing competing phase is likelier than usual.", "In our tests on five chlorides and bromides, the gap in r²SCAN with a U was up to 1.5 eV too narrow.", "r²SCAN+U+rVV10 can choose the wrong magnetic order, or give one to a crystal that really has none."], "values": {"mean_charges_e": {"Ra": 1.66, "Mn": 1.44, "Cl": -0.79}, "mean_basin_volumes_Å3": {"Ra": 29.9, "Mn": 11.2, "Cl": 31.7}}, "structure": {"cell": {"a": 6.652, "b": 8.03, "c": 11.674, "beta": 122.73}, "sites": [["Ra", "4e", 0.2846, 0.097, 0.7405], ["Mn", "2a", 0, 0, 0], ["Cl", "4e", 0.175, 0.0166, 0.2513], ["Cl", "4e", 0.2091, 0.7141, 0.0433], ["Cl", "4e", 0.3567, 0.1655, 0.0387]], "relaxed_in": "r²SCAN+U+rVV10 (U = 1.7 eV on Mn)", "starting_structure": "a guess, made by putting other elements into another crystal's structure, with its cell estimated from like compounds, by learned potentials and a fit to DFT's volumes"}, "ground_state": {"method": "r²SCAN+U+rVV10", "program": "our DFT code", "energy_above_hull_meV_per_atom": 2, "magnetic_order": "antiferromagnetic"}, "run_times": {"this_property": ["Our DFT code, r²SCAN+U+rVV10 single point with Bader charges (18 atoms, 72 k-points, spin-polarised): 2.0 min on 16 vCPUs (Intel Xeon)."]}}